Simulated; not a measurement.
{"formula": "AgCu(SeO4)2", "space_group": "P-1", "property": "electric field gradients and quadrupole couplings", "method": {"name": "r²SCAN+U (U = 3 eV on Cu)", "program": "dft", "known_error": "In our tests on 74 crystals, none a known magnet or with a U, 83 quadrupole couplings lay typically 10% from the measured ones, but small ones can be far off, and in four salts with nearly degenerate d orbitals Fe's Mössbauer splittings were mostly 1.6 to 3 times too large."}, "notes": ["The gradients are for atoms at rest. Vzz is the tensor's principal value of largest size. A coupling is the size of eQVzz/h, for the isotope's tabulated quadrupole moment Q (Stone, IAEA, INDC(NDS)-0833, 2021). A site's number counts its element's sites in the structure's order.", "The gradients are those of the magnetic state, whose order, uneven filling of the orbitals or slight distortion can give a site a gradient or an asymmetry that the structure's symmetry forbids. Where it makes a site's atoms differ, the largest is given. An NQR line leaves out the hyperfine field of that order, which would split it.", "The remaining notes are on the crystal's structure and ground state.", "r²SCAN+U can choose the wrong magnetic order, or give one to a crystal that really has none.", "Where Cu is beyond divalent, the gap and the moments can be false: r²SCAN with a U gave both to LaCuO₃, whose films are paramagnetic metals (Wang et al., arXiv:2504.07369, 2025).", "With a U, an order of the d orbitals can distort a crystal far more than it really does."], "caution": "Some of these results are doubtful; see the notes after them.", "values": {"sites": {"Ag": {"Vzz_1e21_V_per_m2": -10.1, "asymmetry": 0.16}, "Cu": {"Vzz_1e21_V_per_m2": -19.5, "asymmetry": 0.07, "Vzz_axis": "at 85° to its shortest bond (to O)", "isotope": "63Cu", "quadrupole_coupling_size_MHz": 104, "highest_NQR_line_MHz": 52.0}, "Se": {"Vzz_1e21_V_per_m2": 0.83, "asymmetry": 0.81}, "O1": {"Vzz_1e21_V_per_m2": 17.2, "asymmetry": 0.51, "isotope": "17O", "quadrupole_coupling_size_MHz": 10.6, "highest_NQR_line_MHz": 3.05}, "O2": {"Vzz_1e21_V_per_m2": 18.3, "asymmetry": 0.4, "isotope": "17O", "quadrupole_coupling_size_MHz": 11.3, "highest_NQR_line_MHz": 3.3}, "O3": {"Vzz_1e21_V_per_m2": 17.8, "asymmetry": 0.49, "isotope": "17O", "quadrupole_coupling_size_MHz": 11.0, "highest_NQR_line_MHz": 3.17}, "O4": {"Vzz_1e21_V_per_m2": 17.5, "asymmetry": 0.3, "isotope": "17O", "quadrupole_coupling_size_MHz": 10.9, "highest_NQR_line_MHz": 3.2}}}, "structure": {"cell": {"a": 4.887, "b": 4.97, "c": 7.077, "alpha": 94.89, "beta": 93.56, "gamma": 110.09}, "sites": [["Ag", "1a", 0, 0, 0], ["Cu", "1b", 0, 0, 0.5], ["Se", "2i", 0.3533, 0.6469, 0.2666], ["O", "2i", 0.2212, 0.2881, 0.2522], ["O", "2i", 0.2392, 0.7647, 0.4587], ["O", "2i", 0.2663, 0.7476, 0.0626], ["O", "2i", 0.2845, 0.2497, 0.7089]], "relaxed_in": "r²SCAN+U (U = 3 eV on Cu)", "starting_structure": "a calculated one, made by putting other elements into a structure from the Materials Project or the Crystallography Open Database and relaxing it with the learned potential PET-OMat"}, "ground_state": {"method": "r²SCAN+U", "program": "dft", "energy_above_hull_meV_per_atom": 2, "magnetic_order": "ferrimagnetic"}, "notes_on_the_results": {"notes": ["By Löwdin's projections, Cu's d orbitals hold 9.20 electrons, and dxy + dx²−y² − (dxz + dyz)/2 − dz² is −0.71, with z along the axis of Vzz. These counts move charge from anions to cations, so they compare only between sites with like neighbours, and to about 0.03 electron. A positive imbalance makes Vzz more positive, but uneven p orbitals, which aren't counted, often outweigh it.", "Where the asymmetry is near 1, Vzz's sign and axis say little.", "The remaining notes are on the crystal's structure and ground state.", "The crystal's relaxation began in space group C2/m with 12 atoms in the primitive cell, and didn't keep that symmetry.", "The electrons with a U may settle in several states, and this is the lowest that a search found in this cell.", "The crystal has moments on Ag, which has no U, and in our tests on such compounds the gap in r²SCAN+U was typically a third of HSE06's."]}, "run_times": {"this_property": ["r²SCAN+U single point with electric field gradients (24 atoms, 294 k-points, spin-polarised): 2.3 min on 16 vCPUs (AMD EPYC).", "r²SCAN+U single point (24 atoms, 294 k-points, spin-polarised): 2.7 min on 16 vCPUs (AMD EPYC).", "Together these used 79 vCPU-minutes."]}}